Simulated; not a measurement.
{"material": "amorphous Hf₉₅Al₅ oxynitride with 50% N", "nominal_atomic_percent": {"Al": 1.94, "Hf": 36.82, "N": 30.62, "O": 30.62}, "how_its_cells_were_made": "The learned potential PET-MAD-S 1.6 cooled 6 melts of about 98 atoms (starting temperature 4400 to 4500 K) at 98 to 300 K/ps, with its pressure corrected to DFT's, to 45% of their starting temperature, and then to 300 K in a few ps. VASP, in r²SCAN+rVV10 without spin, then relaxed each glass's atoms and volume at 0 K. Springs kept the hot anions from pairing. So fast a quench leaves more disorder than a real glass has, and the composition may really crystallise or unmix.", "cell": "Number 1 of 6. One cell's values scatter about the glass's.", "atoms_in_the_cell": {"Al": 2, "Hf": 36, "N": 30, "O": 30}, "structure": {"method": "A learned potential's quench, last relaxed in r²SCAN+rVV10 by our DFT code.", "cubic_cell_side_angstrom": 10.828, "positions_angstrom": {"Al": [[3.08, 3.37, 4.84], [7.71, 6.0, 9.42]], "Hf": [[10.1, 0.38, 1.03], [9.45, 6.53, 2.1], [6.83, 6.52, 5.11], [1.94, 8.14, 1.3], [9.97, 7.85, 6.89], [2.02, 10.14, 6.05], [8.12, 8.57, 10.49], [4.42, 2.51, 0.24], [0.66, 4.91, 7.11], [8.03, 3.19, 7.55], [5.99, 3.09, 5.17], [7.93, 10.28, 6.32], [3.69, 2.65, 7.56], [9.15, 4.46, 4.81], [2.13, 0.56, 2.49], [6.67, 0.41, 9.3], [0.91, 2.72, 10.29], [6.32, 6.25, 1.42], [4.2, 8.44, 3.62], [7.28, 3.26, 1.43], [3.91, 5.27, 2.9], [5.79, 8.1, 8.45], [0.36, 1.96, 5.72], [8.45, 1.32, 3.75], [0.2, 5.95, 10.19], [2.15, 7.86, 8.87], [3.95, 5.84, 6.76], [2.57, 0.1, 9.3], [10.57, 9.74, 3.85], [4.62, 10.1, 0.74], [3.96, 5.75, 10.19], [0.92, 6.85, 4.46], [7.52, 8.94, 3.2], [0.62, 3.59, 2.5], [10.07, 0.49, 8.74], [5.03, 0.25, 6.05]], "N": [[2.46, 3.82, 3.2], [8.86, 10.39, 2.76], [2.97, 9.27, 10.49], [5.77, 2.41, 7.18], [6.84, 0.76, 4.98], [6.26, 9.39, 10.21], [8.86, 10.45, 10.3], [0.81, 1.84, 1.5], [0.71, 9.93, 1.98], [5.43, 4.19, 1.7], [7.39, 4.48, 5.95], [7.82, 7.79, 1.56], [0.77, 0.52, 10.1], [6.18, 10.06, 7.52], [7.83, 8.45, 5.3], [4.52, 4.64, 4.98], [3.91, 1.11, 1.49], [3.87, 9.54, 5.29], [3.94, 7.16, 8.48], [10.12, 7.85, 3.48], [2.56, 7.1, 3.19], [0.26, 6.91, 8.3], [2.07, 6.09, 6.12], [5.63, 6.91, 3.5], [9.91, 3.44, 6.56], [1.99, 3.22, 6.34], [2.1, 6.67, 10.53], [6.09, 6.44, 10.15], [1.4, 0.53, 4.45], [0.62, 8.66, 5.62]], "O": [[6.5, 2.16, 10.69], [3.39, 0.6, 7.31], [0.16, 4.37, 0.72], [8.16, 1.12, 7.92], [10.13, 2.76, 3.95], [9.08, 6.61, 10.37], [8.05, 5.02, 1.26], [8.19, 5.93, 3.74], [10.1, 6.03, 5.87], [10.67, 5.28, 3.42], [7.41, 3.13, 3.56], [8.79, 1.9, 1.7], [0.62, 0.74, 7.2], [8.0, 4.4, 8.99], [0.09, 7.34, 0.98], [0.92, 4.38, 9.01], [9.55, 0.46, 5.24], [1.8, 9.58, 8.01], [9.97, 2.4, 9.43], [3.14, 4.09, 0.2], [5.62, 7.04, 6.62], [4.0, 4.53, 8.3], [4.16, 1.98, 5.09], [4.27, 6.63, 1.24], [7.82, 7.53, 8.42], [4.67, 0.62, 9.85], [5.71, 9.54, 2.52], [3.24, 9.53, 2.24], [2.82, 2.22, 9.39], [9.43, 9.64, 7.58]]}}, "density": {"method": "The volume that VASP's r²SCAN+rVV10 gave after the learned potential's quench.", "known_error": "It was 4% from the measured density (root mean square) in 45 oxide glasses and dense films.", "g_per_cm3": 9.65}, "thermal_conductivity": {"method": "Calculated by the harmonic theory of Allen and Feldman, in r²SCAN+rVV10 without spin, by our plane-wave PAW DFT code. That relaxed the cell's atoms again at its volume, to 0.003 eV/Å, and found its force constants by perturbation theory, at 500 eV and Γ. They were interpolated to 4×4×4 wavevectors, with the long-ranged forces of the Born charges. A mode's diffusivity sums its couplings to the others by the heat flux, and we gave that sum's delta function a Gaussian's standard deviation of 1.2 meV, which is four spacings of the lower half of the modes. The modes have Bose–Einstein statistics, and the structure is frozen at every temperature. Anharmonicity, the long free paths of sound waves, any electrons' heat and a film's interfaces are left out.", "known_error": "It usually reads low, and it failed its check on films. For about 55 bulk oxide glasses at room temperature, it gave a median 0.8 of the measured value, and 0.65 to 1.1 for eight in ten. About a quarter of those were measured as diffusivities, which we multiplied by our own heat capacities. For 19 oxide and nitride films the median was 0.8 too, but that range was 0.5 to 1.6, and it predicted the changes between one laboratory's films no better than assuming none. In–Zn and In–Ga–Zn oxides read 0.45 to 0.75, and no oxide of Hf or Zr could be checked. Other temperatures are nearly unchecked, and the cold values can be much lower still, as Si₃N₄'s was at 100 K.", "at_300_k_w_per_m_k": 0.749, "along_x_y_and_z_at_300_k_w_per_m_k": [0.755, 0.767, 0.725], "by_temperature_w_per_m_k": {"100 K": 0.398, "150 K": 0.523, "200 K": 0.621, "250 K": 0.695, "300 K": 0.749, "400 K": 0.819, "500 K": 0.858, "600 K": 0.882}}, "dielectric_response": {"method": "Perturbation theory in r²SCAN+rVV10 by our DFT code, on a shifted 2×2×2 mesh, with the ions' part from the harmonic modes at Γ. One soft mode can dominate that part in a cell.", "known_error": "These weren't themselves checked against measurements. In 356 oxide cells both constants were a median 2% above those of a method in VASP, whose static constant erred by about 25% against measured oxides. That one was 1.6 to 1.8 times too high for five of nine films with much La or Zr, and only 0.4 to 0.6 of the four highest measured constants, those of Nb₂O₅, SrTa₂O₆, LaLuO₃ and a bismuth borate.", "electronic_dielectric_constant": 5.82, "static_dielectric_constant": 24.4, "mean_born_charges_e": {"Al": 2.68, "Hf": 4.78, "N": -3.25, "O": -2.67}}, "notes_on_the_results": {"remarks": ["2 of the 6 melts showed Bragg peaks at first, and ended amorphous only when cooled again, faster."]}, "run_times": ["r²SCAN+rVV10 relaxation, perturbation theory with a field and Allen–Feldman sums in our DFT code (98 atoms): 905 s on 16 vCPUs (AMD EPYC)."]}